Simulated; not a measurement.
{"formula": "Pb5ZrTi4O15", "space_group": "Cmm2", "property": "infrared spectrum", "method": {"name": "r²SCAN, from the harmonic vibrations at Γ and the Born charges", "program": "dft", "known_error": "In our tests of r²SCAN on 200 measured infrared and Raman lines of 41 crystals, half of the frequencies were within 1.6% and nine in ten within 7%, soft ones worst, but no intensity was compared with a measurement."}, "notes": ["By symmetry, the optical modes are 13A2, seen in Raman spectra alone; and 21A1 + 16B1 + 22B2, seen in both Raman and infrared spectra.", "Only a few kinds of bond are examined in naming a mode's motion, so it may also stretch others.", "The lines are at their harmonic, transverse frequencies. Stability away from Γ wasn't calculated. Intensities are areas, averaged over directions and for a mole of the formula as it's written. A relative one has the largest as 100, and is null where symmetry forbids the line. Brackets give the direction of the field that is absorbed. Only the main shares of the kinetic energy are given.", "r²SCAN can greatly overstate the polar distortion of a salt of Pb or Bi, and the frequencies and the static permittivity may then be well off.", "The values leave out spin–orbit coupling.", "The remaining notes are on the crystal's structure and ground state.", "The gap in r²SCAN is typically 20 to 30% too narrow, by our tests."], "caution": "Some of these results are doubtful; see the notes after them.", "values": {"infrared_active_lines": 59, "strongest_line_cm-1": 227, "its_intensity_km_per_mol": 6586, "total_intensity_km_per_mol": 36629, "highest_polar_longitudinal_frequency_cm-1": 835, "lines": [{"frequency_cm-1": 43, "symmetry": "B1 (∥ a)", "relative_intensity": 2, "raman_active": true, "kinetic_energy": "Pb 91%"}, {"frequency_cm-1": 49, "symmetry": "A2", "relative_intensity": null, "raman_active": true, "kinetic_energy": "Pb 95%"}, {"frequency_cm-1": 58, "symmetry": "B2 (∥ b)", "relative_intensity": 0, "raman_active": true, "kinetic_energy": "Pb 89%"}, {"frequency_cm-1": 58, "symmetry": "B1 (∥ a)", "relative_intensity": 0, "raman_active": true, "kinetic_energy": "Pb 92%"}, {"frequency_cm-1": 60, "symmetry": "A1 (∥ c)", "relative_intensity": 0, "raman_active": true, "kinetic_energy": "Pb 85%"}, {"frequency_cm-1": 64, "symmetry": "B2 (∥ b)", "relative_intensity": 1, "raman_active": true, "kinetic_energy": "Pb 91%"}, {"frequency_cm-1": 65, "symmetry": "A2", "relative_intensity": null, "raman_active": true, "kinetic_energy": "Pb 96%"}, {"frequency_cm-1": 73, "symmetry": "A1 (∥ c)", "relative_intensity": 0, "raman_active": true, "kinetic_energy": "Pb 97%"}, {"frequency_cm-1": 75, "symmetry": "B2 (∥ b)", "relative_intensity": 6, "raman_active": true, "kinetic_energy": "Pb 87%"}, {"frequency_cm-1": 77, "symmetry": "B1 (∥ a)", "relative_intensity": 24, "raman_active": true, "kinetic_energy": "O 46%, Pb 31%"}, {"frequency_cm-1": 77, "symmetry": "A1 (∥ c)", "relative_intensity": 0, "raman_active": true, "kinetic_energy": "Pb 98%"}, {"frequency_cm-1": 79, "symmetry": "B2 (∥ b)", "relative_intensity": 2, "raman_active": true, "kinetic_energy": "Pb 94%"}, {"frequency_cm-1": 82, "symmetry": "A1 (∥ c)", "relative_intensity": 0, "raman_active": true, "kinetic_energy": "Pb 98%"}, {"frequency_cm-1": 87, "symmetry": "B2 (∥ b)", "relative_intensity": 19, "raman_active": true, "kinetic_energy": "Pb 50%, O 31%"}, {"frequency_cm-1": 115, "symmetry": "B1 (∥ a)", "relative_intensity": 3, "raman_active": true, "kinetic_energy": "O 74%"}, {"frequency_cm-1": 117, "symmetry": "A2", "relative_intensity": null, "raman_active": true, "kinetic_energy": "O 87%"}, {"frequency_cm-1": 132, "symmetry": "A2", "relative_intensity": null, "raman_active": true, "kinetic_energy": "O 90%"}, {"frequency_cm-1": 143, "symmetry": "B1 (∥ a)", "relative_intensity": 0, "raman_active": true, "kinetic_energy": "O 94%"}, {"frequency_cm-1": 147, "symmetry": "A1 (∥ c)", "relative_intensity": 0, "raman_active": true, "kinetic_energy": "Zr 44%, O 27%, Ti 16%"}, {"frequency_cm-1": 151, "symmetry": "B2 (∥ b)", "relative_intensity": 0, "raman_active": true, "kinetic_energy": "O 46%, Ti 41%"}, {"frequency_cm-1": 164, "symmetry": "A1 (∥ c)", "relative_intensity": 16, "raman_active": true, "kinetic_energy": "O 40%, Ti 29%, Pb 29%"}, {"frequency_cm-1": 190, "symmetry": "A1 (∥ c)", "relative_intensity": 2, "raman_active": true, "kinetic_energy": "O 61%, Ti 24%"}, {"frequency_cm-1": 194, "symmetry": "A2", "relative_intensity": null, "raman_active": true, "kinetic_energy": "O 96%"}, {"frequency_cm-1": 196, "symmetry": "B1 (∥ a)", "relative_intensity": 0, "raman_active": true, "kinetic_energy": "O 92%"}, {"frequency_cm-1": 199, "symmetry": "B2 (∥ b)", "relative_intensity": 11, "raman_active": true, "kinetic_energy": "O 39%, Zr 36%, Ti 18%"}, {"frequency_cm-1": 210, "symmetry": "B2 (∥ b)", "relative_intensity": 0, "raman_active": true, "kinetic_energy": "O 85%"}, {"frequency_cm-1": 211, "symmetry": "A1 (∥ c)", "relative_intensity": 1, "raman_active": true, "kinetic_energy": "O 64%, Ti 23%"}, {"frequency_cm-1": 214, "symmetry": "A1 (∥ c)", "relative_intensity": 0, "raman_active": true, "kinetic_energy": "O 50%, Ti 42%"}, {"frequency_cm-1": 227, "symmetry": "B1 (∥ a)", "relative_intensity": 100, "raman_active": true, "kinetic_energy": "O 46%, Zr 27%, Ti 24%"}, {"frequency_cm-1": 231, "symmetry": "B2 (∥ b)", "relative_intensity": 12, "raman_active": true, "kinetic_energy": "O 50%, Ti 50%"}, {"frequency_cm-1": 237, "symmetry": "B2 (∥ b)", "relative_intensity": 91, "raman_active": true, "kinetic_energy": "O 48%, Ti 41%"}, {"frequency_cm-1": 240, "symmetry": "B1 (∥ a)", "relative_intensity": 0, "raman_active": true, "kinetic_energy": "O 91%"}, {"frequency_cm-1": 258, "symmetry": "A2", "relative_intensity": null, "raman_active": true, "kinetic_energy": "O 92%"}, {"frequency_cm-1": 259, "symmetry": "B1 (∥ a)", "relative_intensity": 12, "raman_active": true, "kinetic_energy": "O 63%, Ti 21%"}, {"frequency_cm-1": 267, "symmetry": "B2 (∥ b)", "relative_intensity": 2, "raman_active": true, "kinetic_energy": "O 94%"}, {"frequency_cm-1": 272, "symmetry": "A2", "relative_intensity": null, "raman_active": true, "kinetic_energy": "O 81%, Ti 18%"}, {"frequency_cm-1": 275, "symmetry": "B1 (∥ a)", "relative_intensity": 0, "raman_active": true, "kinetic_energy": "O 87%"}, {"frequency_cm-1": 285, "symmetry": "A2", "relative_intensity": null, "raman_active": true, "kinetic_energy": "O 91%"}, {"frequency_cm-1": 287, "symmetry": "B1 (∥ a)", "relative_intensity": 4, "raman_active": true, "kinetic_energy": "O 86%"}, {"frequency_cm-1": 295, "symmetry": "A1 (∥ c)", "relative_intensity": 2, "raman_active": true, "kinetic_energy": "O 87%"}, {"frequency_cm-1": 297, "symmetry": "B2 (∥ b)", "relative_intensity": 5, "raman_active": true, "kinetic_energy": "O 80%, Ti 18%"}, {"frequency_cm-1": 303, "symmetry": "A2", "relative_intensity": null, "raman_active": true, "kinetic_energy": "O 88%"}, {"frequency_cm-1": 307, "symmetry": "B1 (∥ a)", "relative_intensity": 6, "raman_active": true, "kinetic_energy": "O 78%"}, {"frequency_cm-1": 307, "symmetry": "A1 (∥ c)", "relative_intensity": 2, "raman_active": true, "kinetic_energy": "O 80%, Ti 17%"}, {"frequency_cm-1": 320, "symmetry": "B2 (∥ b)", "relative_intensity": 0, "raman_active": true, "kinetic_energy": "O 75%, Ti 22%"}, {"frequency_cm-1": 322, "symmetry": "A2", "relative_intensity": null, "raman_active": true, "kinetic_energy": "O 53%, Ti 46%"}, {"frequency_cm-1": 347, "symmetry": "A1 (∥ c)", "relative_intensity": 7, "raman_active": true, "kinetic_energy": "O 66%, Ti 31%"}, {"frequency_cm-1": 367, "symmetry": "B2 (∥ b)", "relative_intensity": 3, "raman_active": true, "kinetic_energy": "Ti 53%, O 34%"}, {"frequency_cm-1": 374, "symmetry": "B1 (∥ a)", "relative_intensity": 1, "raman_active": true, "kinetic_energy": "Ti 67%, O 21%"}, {"frequency_cm-1": 375, "symmetry": "B2 (∥ b)", "relative_intensity": 0, "raman_active": true, "kinetic_energy": "O 63%, Ti 31%"}, {"frequency_cm-1": 384, "symmetry": "A1 (∥ c)", "relative_intensity": 4, "raman_active": true, "kinetic_energy": "Ti 63%, O 35%"}, {"frequency_cm-1": 388, "symmetry": "A1 (∥ c)", "relative_intensity": 40, "raman_active": true, "kinetic_energy": "O 63%, Ti 36%"}, {"frequency_cm-1": 396, "symmetry": "A2", "relative_intensity": null, "raman_active": true, "kinetic_energy": "Ti 78%, O 19%"}, {"frequency_cm-1": 432, "symmetry": "B1 (∥ a)", "relative_intensity": 0, "raman_active": true, "kinetic_energy": "O 100%", "motion": "stretches Ti–O"}, {"frequency_cm-1": 454, "symmetry": "B2 (∥ b)", "relative_intensity": 0, "raman_active": true, "kinetic_energy": "O 86%"}, {"frequency_cm-1": 458, "symmetry": "A1 (∥ c)", "relative_intensity": 0, "raman_active": true, "kinetic_energy": "O 81%, Ti 18%"}, {"frequency_cm-1": 462, "symmetry": "A2", "relative_intensity": null, "raman_active": true, "kinetic_energy": "O 100%", "motion": "stretches Ti–O"}, {"frequency_cm-1": 472, "symmetry": "A1 (∥ c)", "relative_intensity": 0, "raman_active": true, "kinetic_energy": "O 89%"}, {"frequency_cm-1": 479, "symmetry": "B2 (∥ b)", "relative_intensity": 0, "raman_active": true, "kinetic_energy": "O 94%"}, {"frequency_cm-1": 489, "symmetry": "B1 (∥ a)", "relative_intensity": 5, "raman_active": true, "kinetic_energy": "O 99%", "motion": "stretches Ti–O"}, {"frequency_cm-1": 509, "symmetry": "B2 (∥ b)", "relative_intensity": 46, "raman_active": true, "kinetic_energy": "O 97%", "motion": "stretches Ti–O"}, {"frequency_cm-1": 519, "symmetry": "B1 (∥ a)", "relative_intensity": 40, "raman_active": true, "kinetic_energy": "O 97%", "motion": "stretches Ti–O"}, {"frequency_cm-1": 526, "symmetry": "A2", "relative_intensity": null, "raman_active": true, "kinetic_energy": "O 98%", "motion": "stretches Ti–O"}, {"frequency_cm-1": 536, "symmetry": "A1 (∥ c)", "relative_intensity": 8, "raman_active": true, "kinetic_energy": "O 93%"}, {"frequency_cm-1": 671, "symmetry": "A1 (∥ c)", "relative_intensity": 1, "raman_active": true, "kinetic_energy": "O 81%, Ti 19%", "motion": "stretches Ti–O"}, {"frequency_cm-1": 678, "symmetry": "B2 (∥ b)", "relative_intensity": 0, "raman_active": true, "kinetic_energy": "O 80%, Ti 19%", "motion": "stretches Ti–O"}, {"frequency_cm-1": 691, "symmetry": "B2 (∥ b)", "relative_intensity": 0, "raman_active": true, "kinetic_energy": "O 79%, Ti 21%", "motion": "stretches Ti–O"}, {"frequency_cm-1": 717, "symmetry": "A1 (∥ c)", "relative_intensity": 56, "raman_active": true, "kinetic_energy": "O 79%, Ti 21%", "motion": "stretches Ti–O"}, {"frequency_cm-1": 735, "symmetry": "A1 (∥ c)", "relative_intensity": 14, "raman_active": true, "kinetic_energy": "O 84%, Ti 16%", "motion": "stretches Ti–O"}, {"frequency_cm-1": 745, "symmetry": "B2 (∥ b)", "relative_intensity": 0, "raman_active": true, "kinetic_energy": "O 89%", "motion": "stretches Ti–O"}, {"frequency_cm-1": 754, "symmetry": "B2 (∥ b)", "relative_intensity": 0, "raman_active": true, "kinetic_energy": "O 95%", "motion": "stretches Ti–O"}, {"frequency_cm-1": 773, "symmetry": "A1 (∥ c)", "relative_intensity": 2, "raman_active": true, "kinetic_energy": "O 97%", "motion": "stretches Ti–O"}]}, "structure": {"cell": {"a": 5.526, "b": 27.645, "c": 4.381}, "sites": [["Pb", "2a", 0, 0, 0], ["Pb", "4e", 0, 0.2004, -0.0056], ["Pb", "4e", 0, 0.3974, 0.9962], ["Zr", "2b", 0, 0.5, 0.4433], ["Ti", "4e", 0, 0.1025, 0.4478], ["Ti", "4e", 0, 0.2991, 0.4461], ["O", "2b", 0, 0.5, 0.8924], ["O", "4c", 0.25, 0.25, 0.3507], ["O", "4e", 0, 0.103, 0.8459], ["O", "4e", 0, 0.2997, 0.8443], ["O", "8f", 0.2403, 0.0529, 0.3517], ["O", "8f", 0.2484, 0.3485, 0.3477]], "relaxed_in": "r²SCAN", "starting_structure": "a calculated one from the Materials Project"}, "ground_state": {"method": "r²SCAN", "program": "dft", "energy_above_hull_meV_per_atom": 10, "magnetic_order": "none"}, "notes_on_the_results": {"notes": ["The second strongest line, at 237 cm⁻¹, is 91% as strong as the strongest, so a small error could make them change places.", "The Born charges, as means over directions and each element's atoms, are 3.54 for Pb, 5.80 for Zr, 5.33 for Ti and −2.99 for O. A line's dipole needn't follow from the mean Born charges, since their principal values run from −4.71 to −1.91 for O."]}, "run_times": {"this_property": ["r²SCAN DFPT Γ-point phonons, permittivity and Born charges with their ground state (25 atoms, 30 k-points, further k-points of its own for the field's response): 2.4 min on 16 vCPUs (AMD EPYC).", "r²SCAN DFPT Γ-point phonons with their ground state (25 atoms, 100 k-points): 3.1 min on 16 vCPUs (AMD EPYC).", "Together these used 88 vCPU-minutes."]}}